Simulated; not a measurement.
{"material": "amorphous Sn₇₅Zn₁₁Ge₉In₅ oxide", "family": "amorphous oxide semiconductors", "design": {"base": "Sn", "second": "Zn", "second_percent": 11, "third": "In", "third_percent": 5, "fourth": "Ge", "fourth_percent": 9}, "nominal_atomic_percent": {"Ge": 3.14, "In": 1.75, "O": 65.1, "Sn": 26.18, "Zn": 3.84}, "method": "One cell of this glass, which learned potentials quenched from the melt and DFT then relaxed. One cell's values scatter about the glass's. Springs kept the hot anions from pairing. So fast a quench leaves more disorder than a real glass has, and the composition may really crystallise or unmix. VASP then calculated the cells in r²SCAN+rVV10 at one k-point, without spin. A cell counts as relaxed if no force is over 0.15 eV/Å. A learned potential proposes how the ions follow a strain or a field, and directions in which it slides are pinned. That can leave one cell's modulus a fifth too high. The moduli are Voigt's averages, an upper bound. Neighbours are counted within 1.32 times the cation's usual distance to its three nearest anions, and their means are over the cations. The mean bond length averages each kind of bond's median. The formation energy is from the elements' crystals and molecules, whose runs had their own cutoff and k-meshes, with no correction. The electrons' responses are plain r²SCAN's. ε∞ is from our DFT code, by perturbation theory on a 3×3×3 mesh, with the cells as VASP had relaxed them. The ions' part of κ is VASP's, with Born charges from a finite field at one k-point. The spectrum is VASP's, of independent electrons on a 3×3×3 mesh, with the empty bands raised by HSE06's shift. Tauc's line is fitted where α is 30,000 to 200,000 per cm, and no gap is given where it ends well below the cells' lowest transitions. The index is at 633 nm, from our DFT code's ε∞, with that spectrum's dispersion.", "check_against_measurements": {"summary": "Against measurements on dense films and bulk glasses of oxides and oxynitrides, this method's mean error, and its root-mean-square error in a change, were: density 1% low and 5% (45 cases); Young's modulus 18% low and 21% (29 cases); index 1% high and 3% (34 cases); dielectric constant κ 3% low and 37% (76 cases); Tauc gap 13% low and 23% (31 cases, and 1 with no value). Over amorphous materials of all sorts, they were 1% high and 2% for 50 bond lengths, and 1% high and 13% for 53 coordination numbers. No formation energy or thermal conductivity was compared. Those cases had ε∞ from VASP's finite field at one k-point, so the index and κ with our DFT code's ε∞ haven't been compared with measurements.", "properties": {"density": {"bar": "met", "least_change_taken_as_resolved": "12%"}, "Young's modulus": {"bar": "missed, with an error in a change of 21% (23% among films), against a bar of 11% and 64% for predicting no change", "least_change_taken_as_resolved": "26%"}, "refractive index": {"bar": "missed, with an error in a change of 4.1% among films, against a bar of 3.5% and 19% for predicting no change", "least_change_taken_as_resolved": "7%"}, "dielectric constant κ": {"bar": "missed, with an error in a change of 37% (45% among films), against a bar of 15% and 90% for predicting no change", "least_change_taken_as_resolved": "57%"}, "mean bond length": {"bar": "missed, with an error in a change of 2.7% among films, against a bar of 2% and 22% for predicting no change", "least_change_taken_as_resolved": "4%"}, "mean coordination number": {"bar": "missed, with an error in a change of 13% (15% among films), against a bar of 10% and 69% for predicting no change", "least_change_taken_as_resolved": "17%"}}}, "atoms_in_the_cell": {"Ge": 3, "In": 2, "O": 65, "Sn": 26, "Zn": 4}, "density_g_per_cm3": 6.433, "youngs_modulus_gpa": 126.174, "mean_coordination": 5.6, "mean_bond_length_angstrom": 2.037, "formation_energy_ev_per_atom": -1.735, "static_dielectric_constant": 14.117, "refractive_index": 2.142, "bulk_modulus_gpa": 123.975, "shear_modulus_gpa": 47.42, "electronic_dielectric_constant": 4.321, "hse06_gap_between_levels_at_gamma_ev": 2.033, "failures": [], "structure_from_the_learned_potential": {"cubic_cell_side_angstrom": 10.778, "positions_angstrom": {"Ge": [[4.949, 6.543, 6.841], [0.702, 0.411, 3.509], [3.03, 9.938, 5.256]], "In": [[6.325, 2.362, 5.251], [8.881, 6.591, 0.88]], "O": [[7.971, 1.546, 4.193], [5.444, 0.233, 0.157], [7.533, 5.532, 2.152], [2.497, 1.814, 7.048], [4.438, 10.435, 6.113], [7.658, 8.28, 1.258], [4.256, 2.442, 10.143], [10.065, 6.008, 4.721], [4.232, 5.392, 5.713], [3.311, 0.511, 1.864], [4.895, 2.735, 6.673], [1.737, 4.323, 0.48], [9.82, 5.375, 8.108], [9.888, 8.73, 4.516], [9.87, 7.678, 2.309], [9.777, 4.668, 0.582], [6.005, 0.911, 8.428], [3.872, 3.804, 2.351], [1.635, 5.374, 6.586], [10.25, 9.836, 10.691], [3.588, 10.377, 8.854], [6.688, 6.533, 7.488], [3.826, 8.977, 3.997], [9.472, 3.453, 3.149], [7.708, 9.206, 9.191], [4.679, 5.301, 8.322], [8.03, 6.122, 9.867], [1.063, 5.126, 2.968], [3.722, 7.684, 7.424], [1.386, 8.293, 8.473], [9.694, 7.934, 7.217], [9.871, 0.236, 2.706], [8.148, 1.081, 9.86], [9.93, 2.13, 0.943], [5.124, 1.408, 3.768], [5.115, 8.924, 1.888], [8.613, 4.095, 5.735], [6.775, 2.734, 1.336], [2.904, 6.453, 10.107], [10.628, 0.599, 5.149], [5.626, 7.863, 5.73], [10.155, 2.613, 8.996], [6.517, 4.029, 3.987], [7.533, 6.854, 4.505], [5.173, 5.005, 0.257], [7.929, 1.698, 6.786], [2.804, 3.551, 4.642], [2.137, 6.974, 4.687], [4.786, 6.179, 3.022], [2.741, 9.349, 0.168], [7.559, 0.058, 1.731], [0.225, 3.004, 6.286], [2.422, 3.901, 8.524], [1.488, 1.306, 10.056], [2.092, 7.268, 2.092], [1.242, 9.552, 3.031], [5.322, 7.842, 9.88], [10.036, 10.552, 8.063], [1.583, 9.244, 5.997], [6.979, 9.374, 3.828], [1.229, 2.024, 2.776], [2.367, 0.604, 4.445], [10.523, 7.052, 10.424], [8.073, 9.786, 6.343], [7.106, 3.747, 9.403]], "Sn": [[9.079, 4.256, 9.507], [9.382, 2.185, 5.52], [6.458, 9.264, 0.04], [3.12, 3.859, 6.629], [0.523, 7.339, 3.6], [3.294, 2.057, 3.289], [3.017, 9.073, 2.113], [10.246, 0.934, 10.149], [3.386, 4.465, 10.12], [6.328, 2.018, 10.184], [8.325, 5.056, 3.98], [5.804, 4.453, 2.131], [3.285, 0.584, 10.615], [8.706, 9.323, 2.75], [4.223, 0.981, 7.531], [8.426, 1.817, 2.248], [10.507, 4.926, 6.372], [3.277, 8.265, 9.301], [7.859, 0.117, 8.058], [6.174, 5.887, 9.468], [7.706, 7.827, 6.28], [2.981, 5.388, 3.696], [10.322, 9.667, 6.216], [0.319, 3.657, 1.774], [5.705, 7.848, 3.697], [10.297, 8.535, 9.177]], "Zn": [[1.354, 6.411, 0.451], [5.833, 10.741, 2.726], [1.176, 2.416, 8.32], [1.902, 7.297, 6.748]]}}, "structure_relaxed_by_dft": {"cubic_cell_side_angstrom": 10.767, "positions_angstrom": {"Ge": [[4.938, 6.54, 6.826], [0.708, 0.407, 3.506], [3.037, 9.923, 5.262]], "In": [[6.32, 2.368, 5.263], [8.871, 6.579, 0.886]], "O": [[7.959, 1.539, 4.194], [5.433, 0.231, 0.149], [7.523, 5.537, 2.152], [2.489, 1.801, 7.022], [4.447, 10.428, 6.118], [7.656, 8.274, 1.241], [4.249, 2.439, 10.124], [10.064, 6.011, 4.709], [4.231, 5.384, 5.694], [3.312, 0.509, 1.868], [4.893, 2.749, 6.682], [1.733, 4.306, 0.474], [9.828, 5.381, 8.115], [9.882, 8.731, 4.511], [9.868, 7.678, 2.3], [9.76, 4.657, 0.589], [6.004, 0.92, 8.411], [3.869, 3.794, 2.338], [1.639, 5.37, 6.587], [10.208, 9.815, 10.693], [3.579, 10.364, 8.846], [6.682, 6.512, 7.473], [3.833, 8.965, 3.996], [9.468, 3.446, 3.166], [7.679, 9.191, 9.157], [4.657, 5.287, 8.308], [8.021, 6.127, 9.854], [1.062, 5.113, 2.963], [3.715, 7.689, 7.411], [1.377, 8.292, 8.47], [9.679, 7.916, 7.207], [9.869, 0.234, 2.693], [8.136, 1.07, 9.861], [9.919, 2.126, 0.943], [5.117, 1.415, 3.783], [5.118, 8.907, 1.88], [8.6, 4.105, 5.741], [6.777, 2.743, 1.329], [2.895, 6.449, 10.103], [10.613, 0.603, 5.143], [5.617, 7.867, 5.722], [10.132, 2.605, 8.982], [6.518, 4.017, 3.979], [7.533, 6.847, 4.508], [5.171, 4.991, 0.249], [7.947, 1.706, 6.792], [2.8, 3.547, 4.637], [2.138, 6.975, 4.687], [4.782, 6.173, 3.017], [2.737, 9.336, 0.172], [7.544, 0.066, 1.728], [0.23, 3.014, 6.278], [2.419, 3.869, 8.512], [1.48, 1.29, 10.047], [2.112, 7.243, 2.1], [1.25, 9.531, 3.022], [5.31, 7.822, 9.86], [10.032, 10.545, 8.06], [1.577, 9.241, 5.997], [6.988, 9.363, 3.828], [1.232, 2.02, 2.766], [2.37, 0.597, 4.438], [10.511, 7.037, 10.422], [8.059, 9.786, 6.334], [7.097, 3.741, 9.377]], "Sn": [[9.072, 4.254, 9.498], [9.379, 2.199, 5.502], [6.439, 9.245, 0.031], [3.118, 3.858, 6.622], [0.528, 7.36, 3.602], [3.292, 2.059, 3.289], [3.027, 9.054, 2.11], [10.232, 0.925, 10.141], [3.378, 4.466, 10.098], [6.319, 2.016, 10.177], [8.319, 5.056, 3.977], [5.795, 4.453, 2.129], [3.279, 0.584, 10.609], [8.702, 9.32, 2.73], [4.214, 0.989, 7.533], [8.416, 1.815, 2.249], [10.498, 4.939, 6.368], [3.268, 8.256, 9.293], [7.852, 0.125, 8.05], [6.17, 5.859, 9.444], [7.693, 7.826, 6.278], [2.972, 5.391, 3.689], [10.311, 9.66, 6.215], [0.321, 3.646, 1.773], [5.703, 7.843, 3.693], [10.274, 8.514, 9.173]], "Zn": [[1.345, 6.387, 0.466], [5.828, 10.738, 2.743], [1.153, 2.403, 8.287], [1.893, 7.294, 6.743]]}}, "run_times": ["r²SCAN response to a field in our DFT code, 4 runs (98 to 100 atoms): 27 to 34 s each on one H100."]}